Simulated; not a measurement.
{"formula": "ScV5Si5", "space_group": "C2/m", "property": "magnetic ground state among collinear orders", "method": {"name": "r²SCAN", "program": "dft", "known_error": "On metals of V to Ni other than oxides and halides in our tests, it told rightly whether a magnet has a net moment or is an antiferromagnet in 82 of 96, made strong magnets' net moments 14% too large on average, and gave moments to 13 of 22 that have no magnetic order. Its competing phases and elements may have used any of our builds. Put on one zero, their energies agreed within 0.13 meV per atom in nine of ten, but about one magnetic run in fifty ended in another state."}, "notes": ["The moments are spins alone, and a site's is that within a sphere whose radius is about 0.4 of its atom's shortest bond.", "A label such as V1 counts that element's sites, in the structure's order.", "Plain r²SCAN's moments in the antiferromagnetic metals that we tested were about right where the measured ones are large, but 1 to 2 μB too high where those are about 2 μB or less. Plain r²SCAN also gives moments, small or large, to many metals that have no magnetic order."], "caution": "Some of these results are doubtful; see the notes after them.", "structure": {"cell": {"a": 17.798, "b": 4.902, "c": 7.598, "beta": 115.29}, "sites": [["Sc", "4i", 0.1425, 0, 0.256], ["V", "4i", 0.0641, 0, 0.8094], ["V", "4i", 0.3577, 0, 0.9796], ["V", "4i", 0.4377, 0, 0.6816], ["V", "8j", 0.1888, 0.2513, 0.6887], ["Si", "4g", 0, 0.2544, 0], ["Si", "4i", 0.0631, 0, 0.4807], ["Si", "4i", 0.2155, 0, 0.0069], ["Si", "4i", 0.2886, 0, 0.5897], ["Si", "4i", 0.4358, 0, 0.3489]], "relaxed_in": "r²SCAN", "starting_structure": "a calculated one from the Materials Project"}, "values": {"magnetic_order": "antiferromagnetic", "kind_of_order_is_decided_in_this_method": true, "net_moment_μB_per_formula_unit": 0.0, "site_moments_μB": {"V1": [0.33, -0.33], "V2": [0.99, -0.99], "V3": [0.48, -0.48]}, "list_of_orders": [{"order": "the ground state's order (spins opposed in all of the V1–V2 pairs at 2.93 Å, none of the V2–V3 pairs at 3.11 Å, all of the V1–V3 pairs at 3.19 Å, all of the V3–V3 pairs at 4.22 Å and none of the V2–V2 pairs at 4.70 Å)", "energy_meV_per_magnetic_atom": -2.5}, {"order": "spins opposed in all of the V2–V3 pairs at 3.11 Å, none of the V3–V3 pairs at 4.22 Å and half of the V2–V2 pairs at 4.70 Å (0.5 to 0.8 μB on only 2/3 of the V)", "energy_meV_per_magnetic_atom": -1.8}, {"order": "spins opposed in all of the V1–V2 pairs at 2.93 Å, all of the V2–V3 pairs at 3.11 Å, none of the V1–V3 pairs at 3.19 Å, none of the V3–V3 pairs at 4.22 Å and none of the V2–V2 pairs at 4.70 Å", "energy_meV_per_magnetic_atom": 0}]}, "ground_state": {"method": "r²SCAN", "program": "dft", "energy_above_hull_meV_per_atom": 20}, "notes_on_the_results": {"notes": ["By their coarse meshes of k-points, the list's energies can be several meV off.", "Spins are parallel out to 6.96 Å, and opposed in all of the V2–V2 pairs at 7.07 Å and in all at 7.35 Å. That leaves out the V atoms with smaller moments. The spins form alternating (001) layers, 6.9 Å apart.", "This is the lowest state found from 43 collinear starts. The list's distances and energies, per magnetic atom, are from rougher runs with fewer k-points, on the structure relaxed from parallel spins. With the two compared states relaxed and with the full k-points, this state lies 5.5 meV per magnetic atom below the state that parallel spins led to. Some spins of a parallel start turned over by themselves, so there is no relaxed parallel state to compare with. The list leaves out further states, from +6.9 up. The atoms that count as magnetic here are 1/5 of the V."]}}